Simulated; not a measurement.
{"material": "amorphous SiO₂/largely crystalline HfO₂ with an oxide layer of 50% Dy and 50% Ra, at 3.6×10¹⁴ cations/cm²", "family": "thinner and thicker dipole layers between amorphous silica and largely crystalline hafnia", "design": {"dopant": "Ra", "codopant": "Dy", "share": 50, "cations": 4}, "added_cations_1e14_per_cm2": {"Dy": 1.81, "Ra": 1.81}, "method": "Learned potentials made this structure. NEP89 quenched the two films, and PET-MAD relaxed them, and then, with every mass set to 25 u, melted the middle of the stack at 5000 K, held it at 3200 K for 4.5 ps, cooled it to 1400 K in 9 ps and then to 100 K, and relaxed it. r²SCAN in our DFT code at 500 eV (PAW, Γ point, dipole correction) then relaxed it for up to 12 steps, towards 0.12 eV/Å. Atoms tagged 0 stayed where the potentials put them, and those tagged 2 moved as one body. The undoped stacks' and crystalline oxides' values were calculated beforehand in our DFT code, with the same PAW files. A threshold shift is the vacuum step of a blank, which is the same stack with a layer of HfO₂, less this stack's. The learned potential is poor for open 4f shells, so it melted Y in place of Dy, and only the DFT relaxation tells the two apart. There Dy is trivalent, with its 4f electrons held in the core, so their levels are left out of the gap. The blank's layer has as many cations as this one. What HSE06 adds to the blank is taken from a blank with eight. No cell was tested for whether bonds still join the silica to the hafnia.", "check_against_measurements": "At this dose the method failed its check. With La, Al and Y, mean shifts from the blank were 0.165 V off, where predicting no shift gives 0.166, though the three came out in the measured order. From the stack with no layer, which wasn't the check's zero, they were 0.05 V off. The measured values were interpolated or scaled from other doses, and the other elements and quantities are unchecked at this one. Measured with Dy alone, in other stacks: about −0.25 V from a 1 nm cap, of which an unknown share reached the interface (Van Elshocht et al., Journal of Vacuum Science and Technology B 27, 209, 2009). No measured shift was compared for Ra.", "limits": "There is no silicon channel, gate metal or fixed charge, and the layer was put at the interface by hand. The potentials have no explicit long-range electrostatics. PET-MAD's energies favour large dipoles more than r²SCAN's do, so it probably exaggerates differences between layers. The slab's free faces can set its gap. The melt's height is fixed by an assumed volume for each oxide, which the added thickness mostly repeats.", "note": "This is one small glass. Its step scatters from glass to glass by 0.6 to 1.2 V, depending on the layer, so only the mean of many is a prediction. A state's shares are as our DFT code divides it among the atoms, and another division would give other shares.", "caution": "Some of these results are doubtful; see the notes after them.", "zero_of_the_shifts": "The blank only adds HfO₂ to HfO₂, which should shift nothing, yet its vacuum step lies 0.21 ± 0.05 V from that of the stack with no layer, for an unknown cause. So the zero of these shifts is unsure by about that much, and those from the blank were mostly more negative than the measured ones.", "threshold_shift_of_all_cells_V": {"mean": -0.518, "standard_error": 0.079, "cells": 128, "mean_from_the_stack_with_no_layer": -0.305}, "r2SCAN": {"vacuum_step_hafnia_less_silica_eV": -0.308, "slab_gap_eV": 3.562, "highest_filled_state_shares": {"O": 0.93, "Si": 0.0, "Hf": 0.07, "Ra": 0.0, "Dy": 0.0}, "lowest_empty_state_shares": {"O": 0.58, "Si": 0.03, "Hf": 0.31, "Ra": 0.04, "Dy": 0.04}, "threshold_shift_V": -1.005, "largest_force_left_eV_per_angstrom": 0.091, "dopants": {"Dy": {"effective_coordination_number": 4.63, "oxygen_bond_angstrom": 2.201, "share_of_its_oxygens_on_Si": 0.6, "share_of_its_oxygens_on_Hf": 0.5}, "Ra": {"effective_coordination_number": 6.85, "oxygen_bond_angstrom": 2.862, "share_of_its_oxygens_on_Si": 0.29, "share_of_its_oxygens_on_Hf": 0.79}}, "Si_O_Si_bridges": 45, "oxygens_on_one_Si": 6, "O_O_bonds": 0}, "structure_from_the_learned_potentials": {"cell_angstrom": [10.5, 10.5, 28.0], "elements": "O Si O Si O O O Si Si Si Si O O O O O O O Si O O O O O O O O Si Si O O O Si Si Si Si O O O O O Si O Si Si O O Si O O O Si Si Si O O Si O O O O O O O O O O Si Si O O Si O O O O Hf O Hf O Hf O O O O O O O Hf O O O O Hf O Hf Hf Hf Hf Hf O O O O O O O O Hf Hf O O O O O O O O Hf Hf O O Hf O Hf O O Hf O Hf O Hf O O Hf O Hf O Hf Hf O Hf O O O O O Ra Dy Dy O Ra O", "tags": "111000110111011110001100110111010010110011110001111000000001000001000001122112111111121221121221221122221211112111222112122222222112112122121122111111111", "positions_angstrom": [[8.929, 7.532, 11.976], [0.412, 4.814, 10.472], [6.137, 2.56, 9.527], [8.991, 2.382, 6.382], [5.299, 9.043, 7.281], [9.316, 6.219, 5.296], [2.781, 8.24, 14.201], [9.404, 2.063, 11.476], [4.609, 7.704, 7.864], [5.576, 5.214, 10.515], [5.076, 2.4, 10.776], [1.888, 10.487, 10.386], [9.418, 9.768, 7.644], [8.418, 2.112, 12.727], [7.042, 5.443, 9.837], [5.281, 6.441, 11.556], [4.329, 5.251, 9.472], [3.86, 3.095, 8.17], [1.38, 1.75, 6.741], [6.755, 5.609, 5.289], [0.662, 6.21, 11.387], [4.858, 7.935, 9.503], [10.026, 8.776, 5.295], [5.055, 3.831, 6.03], [7.152, 6.894, 13.907], [8.575, 1.545, 10.143], [8.08, 2.36, 7.736], [5.147, 8.019, 11.105], [10.4, 7.671, 11.325], [0.687, 8.802, 12.233], [10.437, 7.407, 7.494], [5.512, 1.224, 11.711], [5.292, 5.45, 5.962], [2.692, 6.386, 6.313], [2.743, 1.006, 9.458], [8.342, 5.941, 8.922], [6.545, 8.631, 11.801], [9.712, 5.398, 9.557], [0.071, 2.704, 6.655], [8.96, 0.892, 5.678], [1.815, 4.412, 9.73], [3.525, 9.431, 13.36], [9.807, 6.176, 14.567], [1.239, 10.36, 11.854], [9.948, 10.167, 6.146], [8.339, 5.241, 7.481], [8.464, 3.611, 5.463], [7.389, 1.661, 9.009], [0.044, 0.939, 11.916], [10.284, 3.487, 11.23], [5.282, 3.903, 11.441], [4.161, 2.634, 6.648], [5.199, 0.071, 7.796], [8.218, 5.172, 5.862], [0.951, 0.298, 6.143], [2.693, 2.35, 5.976], [10.4, 7.28, 5.863], [2.547, 5.174, 7.406], [3.906, 0.121, 8.775], [10.372, 8.437, 9.899], [8.208, 7.57, 8.763], [5.4, 6.366, 7.329], [3.919, 6.022, 5.279], [6.625, 0.3, 8.504], [1.715, 1.569, 8.305], [3.484, 2.132, 10.404], [4.995, 1.237, 6.67], [9.597, 8.398, 8.494], [3.162, 4.442, 8.734], [3.12, 7.67, 7.207], [1.366, 6.71, 5.462], [7.67, 8.025, 12.894], [7.26, 1.148, 15.319], [1.9, 9.748, 22.717], [1.901, 6.25, 22.721], [6.273, 6.405, 16.713], [6.336, 2.714, 16.433], [1.898, 2.747, 22.717], [8.405, 0.891, 18.81], [2.982, 4.169, 18.182], [4.934, 10.354, 17.355], [10.454, 9.716, 15.415], [0.399, 9.626, 18.873], [8.223, 6.62, 18.944], [4.497, 1.678, 16.531], [4.305, 4.5, 20.708], [4.837, 10.019, 14.041], [9.554, 4.506, 20.706], [3.05, 7.999, 22.293], [0.818, 7.614, 16.879], [8.24, 9.324, 18.676], [9.558, 7.998, 20.708], [4.723, 4.084, 16.09], [3.047, 0.998, 22.29], [6.826, 1.001, 20.904], [1.654, 5.824, 17.416], [0.464, 9.748, 21.188], [5.715, 6.25, 21.192], [4.843, 5.258, 17.871], [6.752, 7.909, 18.208], [9.551, 1.004, 20.705], [1.58, 4.5, 20.903], [9.591, 9.752, 22.656], [9.589, 2.752, 22.657], [9.311, 0.649, 17.055], [9.593, 6.25, 22.663], [5.609, 6.492, 19.158], [0.494, 6.224, 19.06], [1.11, 10.231, 17.075], [8.435, 4.572, 18.786], [6.83, 4.501, 20.901], [7.467, 4.045, 15.359], [1.678, 4.477, 15.882], [3.452, 6.516, 17.114], [4.301, 0.999, 20.707], [7.152, 6.249, 22.72], [4.342, 9.751, 22.665], [2.363, 0.067, 13.001], [8.165, 5.968, 15.627], [8.296, 1.0, 22.289], [3.029, 9.826, 17.149], [4.342, 6.247, 22.661], [8.301, 7.999, 22.291], [1.585, 7.999, 20.901], [3.047, 4.497, 22.291], [7.148, 2.752, 22.718], [6.832, 7.998, 20.903], [5.711, 2.751, 21.191], [7.151, 9.748, 22.718], [9.821, 7.852, 18.477], [1.471, 1.661, 16.757], [5.713, 9.749, 21.192], [6.568, 3.956, 18.119], [5.553, 9.459, 19.0], [0.462, 2.75, 21.188], [6.637, 1.276, 17.955], [8.299, 4.5, 22.291], [1.576, 0.999, 20.901], [2.914, 3.028, 16.604], [0.464, 6.251, 21.191], [9.169, 2.733, 18.792], [8.291, 9.824, 15.912], [4.307, 8.005, 20.71], [4.338, 2.749, 22.66], [8.077, 9.334, 13.823], [9.315, 5.018, 17.078], [3.932, 8.715, 11.893], [9.899, 2.892, 15.081], [6.682, 0.563, 13.266], [0.638, 7.839, 14.636], [8.59, 7.871, 16.635], [4.633, 6.321, 14.484], [6.334, 9.211, 16.498]]}, "structure_after_r2SCAN": {"cell_angstrom": [10.5, 10.5, 28.0], "elements": "O Si O Si O O O Si Si Si Si O O O O O O O Si O O O O O O O O Si Si O O O Si Si Si Si O O O O O Si O Si Si O O Si O O O Si Si Si O O Si O O O O O O O O O O Si Si O O Si O O O O Hf O Hf O Hf O O O O O O O Hf O O O O Hf O Hf Hf Hf Hf Hf O O O O O O O O Hf Hf O O O O O O O O Hf Hf O O Hf O Hf O O Hf O Hf O Hf O O Hf O Hf O Hf Hf O Hf O O O O O Ra Dy Dy O Ra O", "tags": "111000110111011110001100110111010010110011110001111000000001000001000001122112111111121221121221221122221211112111222112122222222112112122121122111111111", "positions_angstrom": [[8.995, 7.485, 11.816], [0.423, 4.797, 10.442], [6.162, 2.562, 9.513], [8.991, 2.382, 6.382], [5.299, 9.043, 7.281], [9.316, 6.219, 5.296], [2.926, 8.192, 14.082], [9.446, 2.03, 11.433], [4.609, 7.704, 7.864], [5.584, 5.21, 10.508], [5.114, 2.386, 10.775], [1.912, 10.484, 10.367], [9.418, 9.768, 7.644], [8.442, 2.083, 12.653], [7.042, 5.433, 9.812], [5.305, 6.448, 11.533], [4.326, 5.247, 9.473], [3.86, 3.095, 8.17], [1.38, 1.75, 6.741], [6.755, 5.609, 5.289], [0.752, 6.196, 11.312], [4.892, 7.919, 9.478], [10.026, 8.776, 5.295], [5.055, 3.831, 6.03], [7.303, 6.83, 13.775], [8.621, 1.489, 10.098], [8.08, 2.36, 7.736], [5.222, 8.023, 11.072], [10.488, 7.653, 11.261], [0.761, 8.782, 12.179], [10.437, 7.407, 7.494], [5.571, 1.204, 11.679], [5.292, 5.45, 5.962], [2.692, 6.386, 6.313], [2.756, 1.017, 9.459], [8.342, 5.941, 8.922], [6.638, 8.61, 11.732], [9.718, 5.404, 9.546], [0.071, 2.704, 6.655], [8.96, 0.892, 5.678], [1.815, 4.373, 9.698], [3.639, 9.431, 13.308], [9.993, 6.114, 14.33], [1.297, 10.35, 11.848], [9.948, 10.167, 6.146], [8.339, 5.241, 7.481], [8.464, 3.611, 5.463], [7.406, 1.649, 9.01], [0.103, 0.933, 11.903], [10.305, 3.456, 11.166], [5.304, 3.895, 11.426], [4.161, 2.634, 6.648], [5.199, 0.071, 7.796], [8.218, 5.172, 5.862], [0.951, 0.298, 6.143], [2.693, 2.35, 5.976], [10.4, 7.28, 5.863], [2.547, 5.174, 7.406], [3.906, 0.121, 8.775], [10.441, 8.444, 9.847], [8.208, 7.57, 8.763], [5.4, 6.366, 7.329], [3.919, 6.022, 5.279], [6.625, 0.3, 8.504], [1.715, 1.569, 8.305], [3.513, 2.133, 10.403], [4.995, 1.237, 6.67], [9.597, 8.398, 8.494], [3.162, 4.442, 8.734], [3.12, 7.67, 7.207], [1.366, 6.71, 5.462], [7.793, 7.982, 12.792], [7.505, 1.09, 15.189], [2.267, 9.705, 22.521], [2.268, 6.208, 22.526], [6.556, 6.365, 16.553], [6.626, 2.69, 16.294], [2.265, 2.705, 22.522], [8.709, 0.86, 18.665], [3.261, 4.113, 18.024], [5.244, 10.314, 17.174], [10.708, 9.706, 15.243], [0.733, 9.601, 18.673], [8.568, 6.585, 18.759], [4.798, 1.647, 16.381], [4.672, 4.458, 20.512], [4.94, 10.03, 14.0], [9.921, 4.463, 20.511], [3.418, 7.956, 22.097], [1.113, 7.551, 16.697], [8.578, 9.292, 18.471], [9.925, 7.955, 20.512], [5.024, 4.048, 15.951], [3.414, 0.956, 22.094], [7.192, 0.958, 20.708], [1.974, 5.773, 17.242], [0.832, 9.706, 20.992], [6.082, 6.207, 20.996], [5.151, 5.218, 17.734], [7.071, 7.864, 18.02], [9.918, 0.962, 20.509], [1.947, 4.458, 20.707], [9.958, 9.71, 22.46], [9.956, 2.71, 22.462], [9.612, 0.654, 16.895], [9.96, 6.207, 22.468], [5.96, 6.447, 18.982], [0.826, 6.18, 18.876], [1.406, 10.236, 16.88], [8.743, 4.54, 18.621], [7.196, 4.459, 20.706], [7.724, 3.996, 15.205], [2.063, 4.475, 15.656], [3.757, 6.495, 17.023], [4.668, 0.957, 20.512], [7.519, 6.207, 22.525], [4.709, 9.708, 22.47], [2.448, 0.054, 12.967], [8.391, 5.91, 15.449], [8.663, 0.958, 22.094], [3.322, 9.826, 16.976], [4.709, 6.205, 22.465], [8.668, 7.956, 22.096], [1.952, 7.957, 20.706], [3.414, 4.455, 22.096], [7.516, 2.709, 22.523], [7.199, 7.956, 20.708], [6.078, 2.708, 20.996], [7.518, 9.706, 22.522], [10.152, 7.816, 18.292], [1.758, 1.658, 16.537], [6.08, 9.706, 20.997], [6.873, 3.91, 17.978], [5.885, 9.415, 18.813], [0.829, 2.708, 20.993], [6.94, 1.24, 17.816], [8.666, 4.458, 22.095], [1.943, 0.957, 20.705], [3.225, 3.004, 16.433], [0.831, 6.208, 20.996], [9.469, 2.699, 18.633], [8.587, 9.819, 15.776], [4.674, 7.963, 20.515], [4.706, 2.707, 22.464], [8.257, 9.288, 13.679], [9.595, 4.96, 16.889], [4.032, 8.786, 11.812], [10.175, 2.861, 14.945], [6.813, 0.492, 13.202], [0.814, 7.781, 14.523], [8.902, 7.83, 16.444], [4.772, 6.239, 14.381], [6.64, 9.171, 16.328]]}, "notes_on_the_results": {"known_limit": "Where our DFT code holds a lanthanide's 4f shell in the core, it uses pslibrary's PAW files with an added f projector. That projector was set by agreement with VASP, so a repeat in VASP isn't wholly independent. "}, "run_times": ["melt and quench of 2 cells with the learned potential PET-MAD, 64 runs (153 atoms): 2,595 to 5,361 s each on 4 vCPUs (AMD EPYC, Intel Xeon).", "r²SCAN relaxation in our DFT code, 128 runs (153 atoms): 208 to 2,687 s each on 16 vCPUs (AMD EPYC, Intel Xeon).", "HSE06 single point in our DFT code, 4 runs (153 atoms): 413 to 945 s each on 16 vCPUs (AMD EPYC, Intel Xeon)."]}